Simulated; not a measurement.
{"formula": "Cs2NaSbF6", "space_group": "R-3m", "property": "electric field gradients and quadrupole couplings", "method": {"name": "r²SCAN", "program": "dft", "known_error": "In our tests on 74 crystals, 83 quadrupole couplings of various elements lay typically 10% from the measured ones, and within 25% four times in five, though small ones can be far off."}, "notes": ["The gradients are for atoms at rest. Vzz is the tensor's principal value of largest size. A coupling is the size of eQVzz/h, for the isotope's tabulated quadrupole moment Q (Stone, IAEA, INDC(NDS)-0833, 2021). A site's number counts its element's sites in the structure's order.", "Spin–orbit coupling is left out, which can move the gradients at and beside Sb. In our tests it moved some heavy elements' by next to nothing, and Bi's in Bi₂Se₃ by over half.", "The remaining notes are on the crystal's structure and ground state.", "The gap of a halide in r²SCAN is typically 25 to 35% too narrow, by our tests.", "With spin–orbit coupling a gap in r²SCAN is usually too narrow, so it needn't be nearer the real one than the gap without."], "caution": "The crystal's structure or ground state is in some doubt; see the notes after the results.", "structure": {"cell": {"a": 6.488, "c": 32.272}, "sites": [["Cs", "6c", 0, 0, 0.1257], ["Cs", "6c", 0, 0, 0.2815], ["Na", "6c", 0, 0, 0.4045], ["Sb", "3a", 0, 0, 0], ["Sb", "3b", 0, 0, 0.5], ["F", "18h", 0.1523, 0.8477, 0.4573], ["F", "18h", 0.1589, 0.8411, 0.0398]], "relaxed_in": "r²SCAN", "starting_structure": "a calculated one from the Open Quantum Materials Database"}, "values": {"sites": {"Cs1": {"Vzz_1e21_V_per_m2": 1.21, "asymmetry": 0.0, "isotope": "133Cs", "quadrupole_coupling_size_MHz": 0.1, "highest_NQR_line_MHz": 0.021}, "Cs2": {"Vzz_1e21_V_per_m2": 0.67, "asymmetry": 0.0, "isotope": "133Cs", "quadrupole_coupling_size_MHz": 0.055, "highest_NQR_line_MHz": 0.012}, "Na": {"Vzz_1e21_V_per_m2": 0.47, "asymmetry": 0.0, "isotope": "23Na", "quadrupole_coupling_size_MHz": 1.18, "highest_NQR_line_MHz": 0.59}, "Sb1": {"Vzz_1e21_V_per_m2": -0.32, "asymmetry": 0.0, "Vzz_axis": "along c", "isotope": "121Sb", "quadrupole_coupling_size_MHz": 4.15, "highest_NQR_line_MHz": 1.24}, "Sb2": {"Vzz_1e21_V_per_m2": -3.89, "asymmetry": 0.0, "Vzz_axis": "along c", "isotope": "121Sb", "quadrupole_coupling_size_MHz": 51.1, "highest_NQR_line_MHz": 15.3}, "F1": {"Vzz_1e21_V_per_m2": 4.83, "asymmetry": 0.11}, "F2": {"Vzz_1e21_V_per_m2": 4.98, "asymmetry": 0.02}}}, "ground_state": {"method": "r²SCAN", "program": "dft", "energy_above_hull_meV_per_atom": 86, "magnetic_order": "none"}, "notes_on_the_results": {"notes": ["By Löwdin's projections, Sb1's p orbital along the axis of Vzz holds 0.45 electrons, and the two across it 0.44 each on average; Sb2's p orbital along the axis of Vzz holds 0.49 electrons, and the two across it 0.46 each on average. These counts move charge from anions to cations, so they compare only between sites with like neighbours, and to about 0.03 electron. In our tests an imbalance of under 0.2 electron followed the gradient poorly.", "The remaining notes are on the crystal's structure and ground state.", "Another structure of this formula, one from the Materials Project in space group Fm-3m, lies 22 meV per atom below the crystal."]}, "run_times": {"this_property": ["r²SCAN single point with electric field gradients (20 atoms, 108 k-points): 9 s on 4 vCPUs (AMD EPYC).", "r²SCAN single point (20 atoms, 108 k-points): 13 s on 4 vCPUs (AMD EPYC).", "Together these used 88 vCPU-seconds."]}}